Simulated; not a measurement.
{"formula": "NaLiZnS2", "space_group": "P3m1", "property": "relaxed structure and formation energy", "method": {"name": "r²SCAN", "program": "dft", "known_error": "On compounds other than oxides and halides in our tests, it missed measured formation enthalpies by 0.06 eV per atom and volumes by 1.6% on average. Its competing phases and elements may have used any of our builds. Put on one zero, their energies agreed within 0.13 meV per atom in nine of ten, but about one magnetic run in fifty ended in another state."}, "notes": ["A learned potential took the relaxation's first steps, and DFT finished it. No distortion of lower symmetry was looked for, except any that an order of spins or orbitals brings, so the crystal may be unstable against one.", "The hull is built from a list of measured and predicted phases of these elements, in the same method. Most of those were relaxed by a learned potential and then loosely by DFT, which in a few left the potential's cell as it was.", "A label such as S1 counts that element's sites, in the structure's order.", "The formation energy is relative to bcc Na, bcc Li, hcp Zn and orthorhombic S₈.", "Our list of phases has no other structure of this formula, so none was compared.", "The relaxed crystal is itself among the listed phases, one from the Materials Project.", "The gap in r²SCAN is typically 20 to 30% too narrow, by our tests."], "values": {"formation_energy_eV_per_atom": -1.257, "energy_above_hull_meV_per_atom": 0, "cohesive_energy_eV_per_atom": 3.26, "band_gap_eV": 2.47, "gap_is_direct": true, "least_direct_gap_eV": 2.47, "density_g_per_cm3": 2.91, "volume_Å3_per_atom": 18.19, "magnetic_order": "none", "dimensions_of_bonding": 3, "is_polar": true, "nearest_neighbours_Å": {"Zn–S": 2.31, "Li–S": 2.35, "Na–S": 2.82}, "neighbours": {"Na": "6 S (3 at 2.82 and 3 at 3.00 Å) [NaS₆ octahedron, angles 82 to 95°]", "Li": "4 S (3 at 2.35 and 1 at 2.56 Å) and 3 Zn at 2.86 Å [LiS₄ tetrahedron, angles 104 to 114°]", "Zn": "4 S (1 at 2.31 and 3 at 2.42 Å) and 3 Li at 2.86 Å [ZnS₄ tetrahedron]", "S1": "3 Zn at 2.42 Å, 1 Li at 2.56 Å and 3 Na at 3.00 Å", "S2": "1 Zn at 2.31 Å, 3 Li at 2.35 Å and 3 Na at 2.82 Å"}, "shortest_distances_of_other_pairs_Å": {"Na–Li": 3.19, "Na–Zn": 3.59, "Na–Na": 3.94, "Li–Li": 3.94, "Zn–Zn": 3.94}, "lowest_mixture_of_other_formulas": [{"formula": "Na4Zn3S5", "space_group": "Pnma", "share_of_atoms": 0.6, "formation_energy_eV_per_atom": -1.154, "structure_is_from": "the Materials Project"}, {"formula": "Li2S", "space_group": "Fm-3m", "share_of_atoms": 0.3, "formation_energy_eV_per_atom": -1.511, "structure_is_from": "the Materials Project"}, {"formula": "ZnS", "space_group": "F-43m", "share_of_atoms": 0.1, "formation_energy_eV_per_atom": -0.982, "structure_is_from": "the Materials Project"}], "energy_above_that_mixture_meV_per_atom": -14}, "measured": ["Measured on NaLiZnS2 (alloy, P-3m1): band gap 3.41 eV (UV-Vis transmission).", "Measured on NaLiZnS2 (P-3m1): density 2.885 g/cm³ (calculated from X-ray cell)."], "structure": {"cell": {"a": 3.944, "c": 6.753}, "sites": [["Na", "1a", 0, 0, 0], ["Li", "1b", "1/3", "2/3", 0.3314], ["Zn", "1c", "2/3", "1/3", 0.5883], ["S", "1b", "1/3", "2/3", 0.7103], ["S", "1c", "2/3", "1/3", 0.2469]], "relaxed_in": "r²SCAN", "before_relaxation": {"source": "a calculated one from the Materials Project", "space_group": "P3m1", "cell": {"a": 3.982, "c": 6.824}, "sites": [["Na", "1a", 0, 0, 0], ["Li", "1b", "1/3", "2/3", 0.3305], ["Zn", "1c", "2/3", "1/3", 0.5855], ["S", "1b", "1/3", "2/3", 0.7076], ["S", "1c", "2/3", "1/3", 0.2456]]}}, "notes_on_the_results": {"notes": ["Through its 6 S, Na shares edges with 6 Na, 3 Li and 3 Zn, and corners with 6 Li and 6 Zn. Through its 4 S, Li shares edges with 3 Na and 3 Zn, and corners with 6 Na and 6 Li (Li–S–Li 114°). Through its 4 S, Zn shares edges with 3 Na and 3 Li, and corners with 6 Na and 6 Zn (Zn–S–Zn 109°).", "No moments survive from a start with parallel spins.", "The band gap is direct, at Γ."]}, "run_times": {"relaxation_and_ground_state": ["The learned potential PET-MAD, first guess at the structure, which DFT may not use (5 atoms): 12 s on 4 vCPUs (AMD EPYC).", "r²SCAN single point, 2 runs (5 atoms): 4 s (144 k-points, spin-polarised) and 5 s (450 k-points) on 4 vCPUs.", "r²SCAN relaxation (5 atoms, 144 k-points, 5 steps): 6 s on 4 vCPUs (Intel Xeon 6975P-C).", "r²SCAN single point with band energies, 2 runs (5 atoms, 144 k-points): 4 s (bands at 3 k-points) and 6 s (bands at 76 k-points) on 4 vCPUs.", "Together these used 2.5 vCPU-minutes."]}}